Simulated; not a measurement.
{"formula": "C8H9F8N4NiP", "space_group": "C2/c", "property": "Bader charges", "method": {"name": "r²SCAN+rVV10, with Bader's analysis of the density", "program": "our DFT code", "known_error": "In our tests on over 100 crystals, our DFT code's and VASP's mean charges of an element differed by 0.01 e in the median, and by about 0.3 e at most, in perchlorates, where our DFT code's match a calculation with all the electrons."}, "notes": ["Sites are numbered by element in the order of the structure's list, and are given only where an element's atoms differ by 0.05 e or more.", "A Bader charge is not an oxidation state: in a salt it's usually smaller, and in an alloy it also counts how the atoms share the space.", "Our own script averages the atoms' charges, and gives any maximum of the density on a bond between two like atoms of a non-metal or metalloid to those atoms.", "The remaining notes are on the crystal's structure and ground state.", "Without a U, the gap in r²SCAN+rVV10 of a compound with moments on an open d shell can be several times too narrow.", "r²SCAN+rVV10 can choose the wrong magnetic order, or give one to a crystal that really has none."], "caution": "The crystal's structure or ground state is in some doubt; see the notes after the results.", "structure": {"cell": {"a": 9.93, "b": 9.668, "c": 12.109, "beta": 100.53}, "sites": [["Ni", "4a", 0, 0, 0], ["C", "8f", 0.1638, 0.2528, 0.0723], ["C", "8f", 0.1869, 0.1947, 0.4039], ["C", "8f", 0.2108, 0.2079, 0.5944], ["C", "8f", 0.2349, 0.1481, 0.9247], ["P", "4e", 0, 0.5523, 0.25], ["N", "8f", 0.1474, 0.1519, 0.498], ["N", "8f", 0.1485, 0.1505, 0.9971], ["H", "4e", 0, -0.0026, 0.25], ["H", "8f", 0.0941, 0.2571, 0.1311], ["H", "8f", 0.1367, 0.1508, 0.3251], ["H", "8f", 0.1788, 0.1744, 0.6705], ["H", "8f", 0.225, 0.0661, 0.8629], ["F", "4e", 0, 0.3834, 0.25], ["F", "4e", 0, 0.7197, 0.25], ["F", "8f", 0.0085, 0.4489, 0.8842], ["F", "8f", 0.0465, 0.0052, 0.1716], ["F", "8f", 0.1656, 0.4486, 0.7679]], "relaxed_in": "r²SCAN+rVV10", "starting_structure": "a measured one from the Crystallography Open Database"}, "values": {"mean_charges_e": {"Ni": 1.33, "C": 0.58, "P": 3.99, "N": -1.31, "H": 0.2, "F": -0.82}, "charges_of_unlike_sites_e": {"H1": 0.74, "H2": 0.13, "H3": 0.12, "H4": 0.16, "H5": 0.12, "F1": -0.83, "F2": -0.83, "F3": -0.82, "F4": -0.78, "F5": -0.83}, "mean_basin_volumes_Å3": {"Ni": 8.9, "C": 9.1, "P": 2.2, "N": 12.5, "H": 4.4, "F": 14.0}}, "ground_state": {"method": "r²SCAN+rVV10", "program": "our DFT code", "energy_above_hull_meV_per_atom": 179, "magnetic_order": "antiferromagnetic"}, "notes_on_the_results": {"notes": ["The remaining notes are on the crystal's structure and ground state.", "Its volume ends 7% smaller than in the measured structure from which it began."]}, "run_times": {"this_property": ["Our DFT code, r²SCAN+rVV10 single point with Bader charges (124 atoms, 36 k-points, spin-polarised): 6.2 min on 16 vCPUs (AMD EPYC)."]}}